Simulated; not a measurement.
{"property": "XPS core-level shifts at a defect", "host": "hafnon, HfSiO₄", "formula": "HfSiO4", "space_group": "I4_1/amd", "defect": "F on a site of O next to Y on a site of Hf", "symbol": "F_O–Y_Hf(0)", "charge": 0, "series": ["Core-level shifts of F in hafnon, HfSiO₄", "Core-level shifts of Y in hafnon, HfSiO₄", "Core-level shifts of the host's atoms around a guest on a site of O next to Y on a site of Hf in hafnon, HfSiO₄"], "method": "Every value is calculated by DFT, and not measured, in the plane-wave PAW program VASP 6.6.1. The cell has 180 sites, on a lattice from r²SCAN in our DFT code, with one mean-value k-point, a cutoff of 410 eV and the PAW files F, Hf_sv_GW, O, Si_GW and Y_sv. The start is the lowest state of this charge in an earlier search of many sites, shapes and spins, in r²SCAN and HSE06. Its relaxation is in the meta-GGA r²SCAN, as a closed shell. That state's bonds, charges and core levels are used to choose at most three atoms, within 5.5 Å of the defect. On that structure, r²SCAN, the screened hybrid HSE06 and the GGA PBEsol give each one's binding energy as the difference of two total energies (ΔSCF), without and with a whole core hole. Its electron leaves the cell, the valence electrons relax, and the atoms and the other core electrons are held. The hole has no spin, and there is no spin–orbit coupling. Such an energy holds a constant of the PAW file, so only its shift is given, from a reference in the same supercell. Our own code aligns each cell with the perfect one by its far atoms' core levels, and takes out the potential of a charged defect's images, as Kumagai and Oba's point charges (Phys. Rev. B 89, 195205) in the crystal's calculated static permittivity. Bader charges are from critic2, with the smooth valence density summed in the whole density's basins, so they can differ from all-electron ones. The warm-ups start from neutral atoms' density, which in a charged cell draws a harmless warning from VASP's mixer (BRMIX).", "definitions": "A positive shift is to a higher binding energy. It's that between two peaks of one sample, with one Fermi level, in the limit of few defects. A defect that moves the Fermi level also moves all the peaks together, which isn't counted. A charged defect's own potential is counted, with no screening by free carriers or by a nearby defect of the other sign. The initial-state part is from the Kohn–Sham core level in the ground state, and the screening part is the rest, which is negative where the electrons screen the hole better than at the reference. The final state is the one that an SCF with a closed shell reached, and there are no satellites, widths or intensities. Few atoms lie beside a dilute defect, so a shift doesn't show that its peak could be seen. A small v is a vacancy.", "lab_check": "This method missed its lab check, whose mark was a mean miss of 25%. On 36 shifts of a host's atom with one or two known bonds changed, r²SCAN's mean miss was 0.63 eV, or 56% of the measured shifts' mean size (59% in HSE06 and 52% in PBEsol). Of the 34 that were measured at 0.3 eV or more, it gave 33 the right sign and 1 almost no shift, but it gave the smaller shift of Si–H in silicon the wrong sign. All are lines of O, C, Si, Ge or As, so no metal's line was checked, and none was measured at a lone defect in a bulk crystal. They are of the same bond at a surface, at an interface or in a film, where its strain, screening and charge differ. Our shift was too large in 13 of the 14 where our defect was charged (mostly O–H), and too small in 15 of the 22 where it was neutral. On 6 shifts between two forms of a guest, mostly in heavily doped or implanted samples, r²SCAN's mean miss was 2.55 eV (89%), with every sign right. Most of that miss is from two shifts in SiO₂ between forms of opposite charge, which it made about 2.5 times too large.", "known_error": "In our tests in r²SCAN, a cell about twice as large moved 35 shifts at 16 charged defects by a mean 0.02 eV (1.5% of their mean size) and at most 0.08, and 12 shifts at 6 neutral ones by a mean 0.04 eV (6%) and at most 0.15, at a deep defect in silicon. A cutoff of 600 eV with harder PAW files for the light elements moved 20 shifts by a mean 0.01 eV (0.7%). Like atoms' core levels in the perfect cells differ by up to 0.04 eV, and mostly by under 0.01, so a shift of under 0.1 eV means little. Searching 61 defects again, with three times the random moves, found a lower state at 7 of their 183 stable charges (4%).", "lines": [{"line": "F 1s", "atom": "F1", "which": "the defect's own F", "neighbours_in_r²SCAN": "1 Si at 1.66 Å, 1 Y at 2.32 Å and 1 Hf at 2.47 Å", "Bader_charge_in_r²SCAN_e": -0.87, "against": "the line of F_O(+1) in the same crystal", "shift_eV": {"r²SCAN": -0.35, "HSE06": -0.35, "PBEsol": -0.33}, "agreement_between_methods": "The three methods agree on the sign. They span 0.02 eV, or 6% of their mean size.", "parts_in_r²SCAN_eV": {"initial_state": -0.45, "screening": 0.1}, "alignment_and_images_included_in_r²SCAN_eV": -0.31, "reference_sites_in_r²SCAN": [{"neighbours": "1 Si at 1.68 Å and 2 Hf at 2.28 to 2.52 Å", "Bader_charge_e": -0.86}]}, {"line": "Y 3d", "atom": "Y2", "which": "the defect's own Y", "neighbours_in_r²SCAN": "7 O at 2.15 to 2.39 Å and 1 F at 2.32 Å", "Bader_charge_in_r²SCAN_e": 2.29, "against": "the line of Y_Hf(-1) in the same crystal", "shift_eV": {"r²SCAN": 0.63, "HSE06": 0.64, "PBEsol": 0.61}, "agreement_between_methods": "The three methods agree on the sign. They span 0.03 eV, or 5% of their mean size.", "parts_in_r²SCAN_eV": {"initial_state": 0.63, "screening": 0.0}, "alignment_and_images_included_in_r²SCAN_eV": 0.28, "reference_sites_in_r²SCAN": [{"neighbours": "8 O at 2.22 to 2.38 Å", "Bader_charge_e": 2.29}]}, {"line": "O 1s", "atom": "O5", "which": "the O whose bonds the defect changes most, or one of several such, which is on or near a site of its own, 2.2 Å from the nearest part of the defect", "neighbours_in_r²SCAN": "1 Si at 1.61 Å, 1 Hf at 2.18 Å and 1 Y at 2.21 Å", "Bader_charge_in_r²SCAN_e": -1.51, "against": "the line of O in the perfect crystal", "shift_eV": {"r²SCAN": -0.37, "HSE06": -0.38, "PBEsol": -0.35}, "agreement_between_methods": "The three methods agree on the sign. They span 0.03 eV, or 8% of their mean size.", "parts_in_r²SCAN_eV": {"initial_state": -0.46, "screening": 0.09}, "alignment_and_images_included_in_r²SCAN_eV": -0.04, "reference_sites_in_r²SCAN": [{"neighbours": "1 Si at 1.62 Å and 2 Hf at 2.12 to 2.26 Å", "Bader_charge_e": -1.48}]}], "structure_in_r²SCAN": {"shape": "One F lies on a 3-fold site of O, with 1 Si at 1.66 Å, 1 Y at 2.32 Å and 1 Hf at 2.47 Å. One Y lies on an 8-fold site of Hf, with 7 O at 2.15 to 2.39 Å and 1 F at 2.32 Å. Those two atoms are 2.32 Å apart.", "largest_force_eV_per_Å": 0.02, "triplet_above_the_closed_shell_at_this_structure_and_k_point_eV": 6.08, "nearest_and_most_shifted_atoms": {"columns": "atom, x, y and z (Å from the defect's middle), Bader charge (e), and initial-state shift (eV; F 1s, Hf 4f, O 1s, Si 2p and Y 3d) from its own site in the perfect crystal, or for one of the defect's own atoms from its reference", "rows": ["F1 0.002 -1.125 -0.275 -0.87 -0.45", "Y2 -0.002 1.125 0.275 +2.29 +0.63", "Si3 0.000 -2.439 -1.290 +3.19 +0.87", "O4 0.001 3.245 -0.101 -1.50 -0.37", "O5 2.174 1.011 0.669 -1.51 -0.46", "O6 -2.178 1.002 0.672 -1.51 -0.46", "O7 -0.003 2.285 2.291 -1.50 -0.32", "O8 -1.258 1.010 -1.720 -1.50 -0.33", "O9 1.256 1.012 -1.721 -1.50 -0.33", "O10 -0.001 -3.490 -0.092 -1.49 +0.44", "O11 -0.001 -0.254 2.230 -1.50 -0.16", "Hf12 0.000 -2.321 1.887 +2.73 +0.25", "O13 -1.227 -2.306 -2.296 -1.49 +0.33", "O14 1.227 -2.309 -2.298 -1.49 +0.34", "O15 2.035 -2.236 1.345 -1.48 +0.16", "O16 -2.036 -2.237 1.345 -1.48 +0.17"]}, "references": {"F_O(+1)": "One F lies on a 3-fold site of O, with 1 Si at 1.68 Å and 2 Hf at 2.28 to 2.52 Å.", "Y_Hf(-1)": "One Y lies on an 8-fold site of Hf, with 8 O at 2.22 to 2.38 Å."}, "primitive_cell_Å": ["3.2906 3.2906 2.9854", "-3.2906 -3.2906 2.9854", "3.2906 -3.2906 -2.9854"], "supercell_matrix": [[3, 1, 1], [-1, 0, 2], [-2, -3, -2]], "nearest_image_Å": 13.7}, "run_times": ["r²SCAN relaxation in VASP, with core levels and a triplet's single point, 3 runs (180 atoms): 1,445 to 2,757 s each on 16 vCPUs (AMD EPYC, Intel Xeon).", "r²SCAN relaxation of the perfect cell in VASP, with core levels (180 atoms): 632 s on 16 vCPUs (AMD EPYC).", "r²SCAN single point in VASP, and its Bader charges in critic2, 4 runs (180 atoms): 324 to 406 s each on 16 vCPUs (AMD EPYC, Intel Xeon).", "r²SCAN single points without a core hole and with each, in VASP, from a semilocal warm-up, 4 runs (180 atoms): 662 to 3,097 s each on 16 vCPUs (AMD EPYC, Intel Xeon).", "HSE06 single point without a core hole, in VASP, from a semilocal warm-up, 4 runs (180 atoms): 2,036 to 2,858 s each on 16 vCPUs (AMD EPYC, Intel Xeon).", "HSE06 single point with a core hole, in VASP, from a semilocal warm-up, 6 runs (180 atoms): 1,741 to 3,830 s each on 16 vCPUs (AMD EPYC, Intel Xeon).", "PBEsol single points without a core hole and with each, in VASP, from a semilocal warm-up, 4 runs (180 atoms): 551 to 1,307 s each on 16 vCPUs (AMD EPYC, Intel Xeon).", "PBEsol single point without a core hole, in VASP, from a semilocal warm-up (180 atoms): 259 s on 16 vCPUs (AMD EPYC)."]}